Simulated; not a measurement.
{"formula": "Sr3MnO5", "space_group": "I4/mcm", "property": "band gap and magnetic moments under pressure", "method": {"name": "r²SCAN+U (U = 1.7 eV on Mn), from cells of slightly less and more volume with the shape and atoms relaxed, at 0 K", "program": "dft", "known_error": "In our tests of r²SCAN on nine mostly stiff crystals without moments, the gap's dE/d ln V was on average 1.0 eV from the measured one and its dE/dP 7 meV per GPa, though a soft crystal's error per GPa can be many times that, and those tests say nothing of a magnet's slopes."}, "notes": ["The remaining notes are on the crystal's structure and ground state.", "In our tests on oxides, the gap in r²SCAN with a U missed measured ones by 0.5 eV on average, and was about as often too wide as too narrow.", "r²SCAN+U can choose the wrong magnetic order, or give one to a crystal that really has none."], "caution": "Some of these results are doubtful; see the notes after them.", "structure": {"cell": {"a": 6.804, "c": 11.475}, "sites": [["Sr", "4a", 0, 0, 0.25], ["Sr", "8h", 0.1761, 0.6761, 0], ["Mn", "4b", 0, 0.5, 0.25], ["O", "4c", 0, 0, 0], ["O", "16l", 0.1366, 0.6366, 0.3527]], "relaxed_in": "r²SCAN+U (U = 1.7 eV on Mn)", "starting_structure": "a guess, made by putting other elements into a known structure and scaling its cell"}, "values": {"gap_slope_with_pressure_meV_per_GPa": -3.0, "gap_slope_with_log_volume_eV": 0.26, "least_direct_gap_slope_with_log_volume_eV": 0.33, "log_moment_slope_with_log_volume": 0.17, "hydrostatic_bulk_modulus_GPa": 89.0}, "ground_state": {"method": "r²SCAN+U", "program": "dft", "energy_above_hull_meV_per_atom": 130, "band_gap_eV": 1.49, "magnetic_order": "antiferromagnetic"}, "notes_on_the_results": {"notes": ["With 2% less and more volume (steps of 0.02 in ln V), and the shape and atoms relaxed, in the same magnetic order, the pressure changes by +1.86 and −1.70 GPa, which is a bulk modulus of 89.0 GPa. Each 1% of volume changes a by 0.39% and c by 0.21%.", "The r²SCAN+U gap changes by −5 meV when squeezed and by +5 meV when stretched, so dE/d ln V is 0.26 eV and dE/dP is −3.0 meV per GPa.", "The least direct gap changes by −7 meV when squeezed and by +6 meV when stretched, so its dE/d ln V is 0.33 eV and its dE/dP is −3.7 meV per GPa.", "The integral of the spin density's size, which is 0.36 μB per atom, changes by −0.33% when squeezed and by +0.33% when stretched, so d ln m/d ln V is 0.17.", "A slope of under 1 eV in the volume is within the method's error, so even its sign is unsure."]}, "run_times": {"this_property": ["r²SCAN+U relaxation in a fixed cell, 5 runs (18 atoms, 144 k-points, spin-polarised): from 20 s (2 steps) to 38 s (4 steps) on 16 vCPUs (AMD EPYC), summing to 2.2 min.", "r²SCAN+U single point with band energies, 3 runs (18 atoms, 144 k-points, bands at 33 k-points, spin-polarised): 23 to 25 s each on 16 vCPUs (AMD EPYC), summing to 72 s.", "Together these used 55 vCPU-minutes."]}}